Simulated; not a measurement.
{"formula": "Hf6CN5", "space_group": "C2/m", "property": "optical response and colour of a metal", "method": {"name": "r²SCAN", "program": "dft", "known_error": "In our tests on 21 metals, its reflectance near 633 nm missed the measured one by 4 percentage points in the median, but by 19 to 28 in copper, TiN and AuAl₂, and in an earlier test by 38 in VN."}, "notes": ["The spectrum is that of independent particles, without local fields or spin–orbit coupling. The free electrons' damping isn't calculated, but taken as 0.1 eV. The transitions between bands are smeared by 0.1 eV, and their lifetimes, which would smooth peaks and dips, are left out.", "A reflectance is a flat surface's at normal incidence, and the colour is that of its mirror reflection in daylight. They and ε are means over polarisations. The film is free-standing and has that mean ε, and the sunlight is AM1.5G. The sphere is far smaller than the wavelength, and a value for a range is a mean over photon energy.", "The lowest plasmon is taken as the first energy at which ε₁ rises through zero with an ε₂ under 2, or under 5 if that zero is sharp. The strongest peak of energy loss can lie far higher."], "structure": {"cell": {"a": 5.568, "b": 9.648, "c": 5.569, "beta": 109.5}, "sites": [["Hf", "4i", 0.2466, 0, 0.7565], ["Hf", "8j", 0.2462, 0.1638, 0.2484], ["C", "2a", 0, 0, 0], ["N", "2d", 0, 0.5, 0.5], ["N", "4g", 0, 0.3328, 0], ["N", "4h", 0, 0.1662, 0.5]], "relaxed_in": "r²SCAN", "starting_structure": "a calculated one from the Alexandria database"}, "values": {"unscreened_plasma_energy_of_free_electrons_eV": 6.48, "least_unscreened_plasma_energy_over_polarisations_eV": 5.92, "polarisation_of_plasmon_and_onset": "in the direction in which the crystal conducts best", "lowest_plasmon_eV": 3.12, "interband_onset_eV": null, "width_of_clear_window_above_plasmon_eV": 0.0, "reflectance_percent": {"450 nm": 70, "550 nm": 89, "633 nm": 92, "650 nm": 92}, "permittivity_at_633_nm": {"ε1": -14, "ε2": 2.4}, "interband_ε2": {"0.5 eV": 200, "0.75 eV": 57, "1 eV": 18, "1.25 eV": 7.9, "1.5 eV": 4.3, "2 eV": 1.7, "3 eV": 1.2, "5 eV": 4.0}, "plasmonic_quality_−ε1/ε2_at_633_nm": 6.0, "colour_CIELAB": {"L*": 96, "a*": -5, "b*": 16, "C*": 16}, "sunlight_absorbed_by_an_opaque_piece_percent": 15, "daylight_through_a_10_nm_film_percent": 65, "width_of_hyperbolic_range_eV": 0.0, "absorption_of_a_small_sphere_in_water_um2_per_um3": {"400 to 700 nm": 60, "700 to 1350 nm": 1.1}, "mean_interband_ε2_from_800_to_2500_nm": 43}, "ground_state": {"method": "r²SCAN", "program": "dft", "energy_above_hull_meV_per_atom": 11, "magnetic_order": "none"}, "notes_on_the_results": {"notes": ["The free electrons' plasma energy is 6.48 eV (6.9 at 42° from a, 6.5 along b and 5.9 at 22° from c). The plasmon is given for light polarised in the direction in which the crystal conducts best. With the transitions between bands, the lowest plasmon lies at 3.12 eV, where that polarisation's ε₁ rises through zero and ε₂, with the free electrons' part, is 1.6.", "Up to 8 eV, the mean ε₂ of the transitions between bands has a local peak of 206 at 0.5 eV. For light polarised in the direction in which the crystal conducts best, the ε₂ of the transitions between bands is already over 1 at 0.3 eV, the lowest energy that is looked at, so no onset is given. But it falls under 1 higher up. Counting only energies below 5 eV, it stays there longest from 2.44 eV, and that stretch ends at 2.85 eV. It is over 1 at the plasmon, so no clear window, in which it would stay under 1, opens there.", "Between 0.5 and 5 eV, a small sphere of it in water absorbs with its most prominent peak at 2.67 eV, where its cross-section for each volume is 249 μm² per μm³ and ε is −3.4 + 1.1i for the polarisation that absorbs most. The sphere's plasmon needs ε₁ near −3.5 and a small ε₂."]}, "run_times": {"this_property": ["r²SCAN single point with independent-particle optics (12 atoms, 8×8×8 k-mesh, 76 empty bands): 52 min on 16 vCPUs (AMD EPYC)."]}}